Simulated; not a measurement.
{"formula": "LaMg2Pd2Sn2", "space_group": "R-3m", "property": "electric field gradients and quadrupole couplings", "method": {"name": "r²SCAN", "program": "our DFT code", "known_error": "In our tests on 74 crystals, 83 quadrupole couplings of various elements lay typically 10% from the measured ones, and within 25% four times in five, though small ones can be far off."}, "notes": ["The gradients are for atoms at rest. Vzz is the tensor's principal value of largest size. A coupling is the size of eQVzz/h, for the isotope's tabulated quadrupole moment Q (Stone, IAEA, INDC(NDS)-0833, 2021).", "Spin–orbit coupling is left out, which can move the gradients at and beside Sn. In our tests it moved some heavy elements' by next to nothing, and Bi's in Bi₂Se₃ by over half.", "The gradient at Pd is what is left of large parts that cancel. In our repeats of gradients over 0.3 × 10²¹ V/m² that passed our other checks, our DFT code's and VASP's sizes differed by over a quarter at 3 of 36 sites of Pd and 12 of 55 of Pt."], "caution": "Some of these results are doubtful; see the notes after them.", "values": {"sites": {"La": {"Vzz_1e21_V_per_m2": 1.46, "asymmetry": 0.0, "Vzz_axis": "along c (towards a neighbouring Mg)", "isotope": "139La", "quadrupole_coupling_size_MHz": 7.25, "highest_NQR_line_MHz": 1.55}, "Mg": {"Vzz_1e21_V_per_m2": 0.8, "asymmetry": 0.0, "isotope": "25Mg", "quadrupole_coupling_size_MHz": 3.83, "highest_NQR_line_MHz": 1.15}, "Pd": {"Vzz_1e21_V_per_m2": 1.63, "asymmetry": 0.0, "isotope": "105Pd", "quadrupole_coupling_size_MHz": 26.1, "highest_NQR_line_MHz": 7.83}, "Sn": {"Vzz_1e21_V_per_m2": 1.55, "asymmetry": 0.0}}}, "structure": {"cell": {"a": 4.558, "c": 25.698}, "sites": [["La", "3a", 0, 0, 0], ["Mg", "6c", 0, 0, 0.1383], ["Pd", "6c", 0, 0, 0.4386], ["Sn", "6c", 0, 0, 0.2551]], "relaxed_in": "r²SCAN", "starting_structure": "a calculated one from the Alexandria database"}, "ground_state": {"method": "r²SCAN", "program": "our DFT code", "energy_above_hull_meV_per_atom": 39, "magnetic_order": "none"}, "notes_on_the_results": {"notes": ["At Mg, Pd and Sn, a coarser mesh of k-points may change the gradient by up to a quarter, or by 0.04 × 10²¹ V/m² where it is small."]}, "run_times": {"this_property": ["Our DFT code, r²SCAN single point with electric field gradients (7 atoms, 2,916 k-points): 14 s on 16 vCPUs (AMD EPYC).", "Our DFT code, r²SCAN single point with electric field gradients (7 atoms, 1,372 k-points): 23 s on 4 vCPUs (AMD EPYC).", "Together these used 5.3 vCPU-minutes."]}}